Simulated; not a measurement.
{"formula": "YRu2RhB", "space_group": "P4/mmm", "property": "optical response and colour of a metal", "method": {"name": "r²SCAN", "program": "dft", "known_error": "In our tests on 21 metals, its reflectance near 633 nm missed the measured one by 4 percentage points in the median, but by 19 to 28 in copper, TiN and AuAl₂, and in an earlier test by 38 in VN."}, "notes": ["The spectrum is that of independent particles, without local fields or spin–orbit coupling. The free electrons' damping isn't calculated, but taken as 0.1 eV. The transitions between bands are smeared by 0.1 eV, and their lifetimes, which would smooth peaks and dips, are left out.", "A reflectance is a flat surface's at normal incidence, and the colour is that of its mirror reflection in daylight. They and ε are means over polarisations. The film is free-standing and has that mean ε, and the sunlight is AM1.5G. The sphere is far smaller than the wavelength, and a value for a range is a mean over photon energy. The dip is the lowest clear local minimum from 390 to 750 nm, and its place is only rough.", "The lowest plasmon is taken as the first energy at which ε₁ rises through zero with an ε₂ under 2, or under 5 if that zero is sharp. The strongest peak of energy loss can lie far higher."], "values": {"unscreened_plasma_energy_of_free_electrons_eV": 4.66, "least_unscreened_plasma_energy_over_polarisations_eV": 3.96, "polarisation_of_plasmon_and_onset": "across c", "lowest_plasmon_eV": 7.67, "interband_onset_eV": null, "reflectance_percent": {"450 nm": 54, "550 nm": 43, "633 nm": 42, "650 nm": 43}, "permittivity_at_633_nm": {"ε1": 4.9, "ε2": 13}, "dip_in_reflectance": {"wavelength_nm": 600, "reflectance_percent": 40}, "interband_ε2": {"0.5 eV": 22, "0.75 eV": 27, "1 eV": 35, "1.25 eV": 24, "1.5 eV": 20, "2 eV": 13, "3 eV": 24, "5 eV": 12}, "colour_CIELAB": {"L*": 72, "a*": 0, "b*": -11, "C*": 11}, "sunlight_absorbed_by_an_opaque_piece_percent": 46, "daylight_through_a_10_nm_film_percent": 28, "width_of_hyperbolic_range_eV": 0.0, "absorption_of_a_small_sphere_in_water_um2_per_um3": {"400 to 700 nm": 11, "700 to 1350 nm": 6.5}, "mean_interband_ε2_from_800_to_2500_nm": 26}, "structure": {"cell": {"a": 4.184, "c": 4.16}, "sites": [["Y", "1a", 0, 0, 0], ["Ru", "2e", 0, 0.5, 0.5], ["Rh", "1c", 0.5, 0.5, 0], ["B", "1d", 0.5, 0.5, 0.5]], "relaxed_in": "r²SCAN", "starting_structure": "a calculated one from the Alexandria database"}, "ground_state": {"method": "r²SCAN", "program": "dft", "energy_above_hull_meV_per_atom": 73, "magnetic_order": "none"}, "notes_on_the_results": {"notes": ["The free electrons' plasma energy is 4.66 eV (5.0 across c and 4.0 along c). The plasmon is given for light polarised across c, where the crystal conducts best. That polarisation's ε₁ first rises through zero at 1.71 eV, but with an ε₂ of 15 that is too damped to count as a plasmon. The lowest zero that is sharp, or has little loss, is the plasmon at 7.67 eV. By axis, the lowest plasmons are: 7.67 eV (a zero at 1.71 eV is too damped) across c and 7.64 eV (a zero at 0.54 eV is too damped) along c.", "Up to 8 eV, the mean ε₂ of the transitions between bands has local peaks of 35 at 1.0 eV and 24 at 3.0 eV. For light polarised across c, the ε₂ of the transitions between bands is already over 1 at 0.3 eV, the lowest energy that is looked at, so no onset is given. A clear window, in which it stays under 1 just above the plasmon, is looked for only where the plasmon lies under 5 eV.", "At 633 nm, depending on the polarisation, it reflects 41% across c and 45% along c, a contrast of 5 points by the unrounded values.", "Between 0.5 and 5 eV, a small sphere of it in water absorbs with its most prominent peak at 1.96 eV, where its cross-section for each volume is 12 μm² per μm³ and ε is 3.7 + 12i for the polarisation that absorbs most. By 5 eV that cross-section has risen further, to 40. The sphere's plasmon needs ε₁ near −3.5 and a small ε₂.", "From 3.96 eV to 4.57 eV, ε₁ is negative for one polarisation and positive for another, and that is the widest of several such stretches. But to count as hyperbolic it has to be larger in size than ε₂ in both, and no such range is 0.05 eV wide. Within that stretch it comes nearest at 4.52 eV, where ε is −0.81 + 10i across c and 1.2 + 15i along c."]}, "run_times": {"this_property": ["r²SCAN single point with independent-particle optics (5 atoms, 864 k-points, 76 bands, k·p interpolation between the k-points): 31 s on 4 vCPUs (AMD EPYC)."]}}